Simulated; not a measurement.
{"formula": "Na4Hf2Ge3O12", "space_group": "R-3c", "property": "orbital make-up of the electronic states", "method": {"name": "r²SCAN, with Löwdin's projections of the states", "program": "our DFT code", "known_error": "In our tests on 61 crystals, our DFT code and VASP agreed within 0.05 eV on a centre and 1 point on a share nine times in ten, but another choice of orbitals often changes a share by 10 to 60% of itself, and typically moves a centre by 0.1 eV, or by 0.3 for an early metal's d and 0.7 for a metal's p."}, "notes": ["Our DFT code projects the states on free atoms' orbitals, made orthogonal by Löwdin's method, and our own script averages over energy, so counts and shares are approximate.", "A shell's centre is the mean energy of the middle 80% of its filled states, over all its element's atoms, and its marks are the means around their 10% and 90% points. Its count includes its share of the bonds, so a formally empty shell has one too.", "What a shell has below the lowest energy that is counted, as in the 2s bands of N, O and F, is left out, so its count can be short.", "Energies are from the valence-band top, and states are counted down to −12 eV, or −17 for Ge 4s. A shell may have gaps between its marks, so its centre is a mean and needn't be a level. Weight in a distant band can pull a mark far out, and the centre too.", "The shares of the highest filled and the lowest empty state are means over any states that are degenerate with them. Those within 0.3 eV can differ, since a flatter band nearby can outweigh that state.", "These states are calculated without spin–orbit coupling, which would split Hf 5d.", "The remaining notes are on the crystal's structure and ground state.", "The gap in r²SCAN is typically 20 to 30% too narrow, by our tests."], "caution": "Some of these results are doubtful; see the notes after them.", "structure": {"cell": {"a": 9.455, "c": 22.271}, "sites": [["Na", "6b", 0, 0, 0], ["Na", "18e", 0.3788, 0, 0.25], ["Hf", "12c", 0, 0, 0.1435], ["Ge", "18e", 0.7054, 0, 0.25], ["O", "36f", 0.019, 0.1784, 0.4188], ["O", "36f", 0.0162, 0.1965, 0.6863]], "relaxed_in": "r²SCAN", "starting_structure": "a measured one from the Crystallography Open Database"}, "values": {"filled_shells": {"Hf 5d": {"electrons_per_atom": 1.7, "centre_eV": -2.97, "lower_mark_eV": -5.2, "upper_mark_eV": -1.3}, "Ge 4s": {"electrons_per_atom": 0.5, "centre_eV": -6.64, "lower_mark_eV": -6.9, "upper_mark_eV": -6.0}, "Ge 4p": {"electrons_per_atom": 1.0, "centre_eV": -3.64, "lower_mark_eV": -4.4, "upper_mark_eV": -1.8}, "O 2p": {"electrons_per_atom": 5.1, "centre_eV": -1.87, "lower_mark_eV": -4.7, "upper_mark_eV": -0.4}}, "shares_within_0.3_eV_of_the_valence_band_top_percent": {"O 2p": 98, "the rest": 1}, "shares_within_0.3_eV_of_the_conduction_band_bottom_percent": {"Ge 4s": 8, "O 2p": 6, "Ge 4p": 1, "Hf 5d": 1, "the rest": 85}, "shares_of_the_highest_filled_state_percent": {"O 2p": 99, "the rest": 1}, "shares_of_the_lowest_empty_state_percent": {"Ge 4s": 7, "O 2p": 4, "the rest": 88}}, "ground_state": {"method": "r²SCAN", "program": "our DFT code", "energy_above_hull_meV_per_atom": 9, "magnetic_order": "none"}, "notes_on_the_results": {"notes": ["The rest of the states lies in shells that aren't named, such as most elements' outer s, or in no orbital, as between the atoms. At the conduction-band bottom it is so large that the named shells are a poor description. Most metals' empty p shells aren't projected on, so their neighbours' counts and shares take in part of that weight."]}, "run_times": {"this_property": ["Our DFT code, r²SCAN single point with density of states (42 atoms, 4×4×4 k-mesh, 8×8×8 k-mesh for the density of states): 94 s on 16 vCPUs (AMD EPYC)."]}}